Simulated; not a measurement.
{"formula": "CaAgRuF6", "space_group": "P4_2nm", "property": "electric field gradients and quadrupole couplings", "method": {"name": "r²SCAN", "program": "dft", "known_error": "In our tests on 74 crystals, none a known magnet or with a U, 83 quadrupole couplings lay typically 10% from the measured ones, but small ones can be far off, and in four salts with nearly degenerate d orbitals Fe's Mössbauer splittings were mostly 1.6 to 3 times too large."}, "notes": ["The gradients are for atoms at rest. Vzz is the tensor's principal value of largest size. A coupling is the size of eQVzz/h, for the isotope's tabulated quadrupole moment Q (Stone, IAEA, INDC(NDS)-0833, 2021). A site's number counts its element's sites in the structure's order.", "The gradients are those of the magnetic state, whose order, uneven filling of the orbitals or slight distortion can give a site a gradient or an asymmetry that the structure's symmetry forbids. Where it makes a site's atoms differ, the largest is given. An NQR line leaves out the hyperfine field of that order, which would split it.", "The remaining notes are on the crystal's structure and ground state.", "r²SCAN can choose the wrong magnetic order, or give one to a crystal that really has none."], "caution": "Some of these results are doubtful; see the notes after them.", "values": {"sites": {"Ag": {"Vzz_1e21_V_per_m2": 3.18, "asymmetry": 0.96}, "Ca": {"Vzz_1e21_V_per_m2": 2.0, "asymmetry": 0.01, "Vzz_axis": "at right angles to c", "isotope": "43Ca", "quadrupole_coupling_size_MHz": 1.97, "highest_NQR_line_MHz": 0.423}, "Ru": {"Vzz_1e21_V_per_m2": -18.3, "asymmetry": 0.06, "isotope": "101Ru", "quadrupole_coupling_size_MHz": 203, "highest_NQR_line_MHz": 60.9}, "F1": {"Vzz_1e21_V_per_m2": 11.5, "asymmetry": 0.25}, "F2": {"Vzz_1e21_V_per_m2": 10.7, "asymmetry": 0.27}, "F3": {"Vzz_1e21_V_per_m2": 11.5, "asymmetry": 0.02}}}, "structure": {"cell": {"a": 5.111, "c": 10.389}, "sites": [["Ag", "2a", 0, 0, 0], ["Ca", "2a", 0, 0, 0.3299], ["Ru", "2a", 0, 0, 0.6651], ["F", "4c", 0.1764, 0.1764, 0.5142], ["F", "4c", 0.1905, 0.1905, 0.8071], ["F", "4c", 0.2252, 0.2252, 0.1734]], "relaxed_in": "r²SCAN", "starting_structure": "a calculated one from the Alexandria database"}, "ground_state": {"method": "r²SCAN", "program": "dft", "energy_above_hull_meV_per_atom": 70, "magnetic_order": "ferromagnetic", "kind_of_order_is_decided_in_this_method": false}, "notes_on_the_results": {"notes": ["Among the atoms of Ca, Vzz lies along 2 different directions.", "Where the asymmetry is near 1, Vzz's sign and axis say little.", "The remaining notes are on the crystal's structure and ground state.", "The magnetic order is undecided, since the lowest states are too close to rank with confidence.", "Without a U, the gap in r²SCAN of a compound with moments on an open d shell can be several times too narrow.", "The ground state leaves out spin–orbit coupling, which is strong on Ru, and can change or remove the moments, and with them the order and any gap."]}, "run_times": {"this_property": ["r²SCAN single point with electric field gradients (18 atoms, 150 k-points, spin-polarised): 77 s on 4 vCPUs (AMD EPYC)."]}}